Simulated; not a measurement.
{"formula": "MgRu2Ge2", "space_group": "P4/mbm", "property": "Mössbauer parameters", "of": {"nucleus": "99Ru"}, "method": {"name": "r²SCAN", "program": "dft", "known_error": "In our tests its isomer shifts missed 11 measured ones by 0.06 mm/s on average, of a range of 1.9."}, "notes": ["The parameters are for atoms at rest. Velocities are for the γ ray of 89.4 keV. The coupling is eQVzz, for the excited level's tabulated quadrupole moment Q of +231 mb (Stone, IAEA, INDC(NDS)-0833, 2021).", "The isomer shift is against Ru metal, from the density at the nucleus by a straight line that is fitted to the measured shifts of 11 sites. Four of those are complex ions, which we calculated in salts of our own choice. We haven't compared this nucleus's calculated couplings with measured ones."], "structure": {"cell": {"a": 7.127, "c": 2.924}, "sites": [["Mg", "2a", 0, 0, 0], ["Ru", "4h", 0.1515, 0.6515, 0.5], ["Ge", "4g", 0.3569, 0.8569, 0]], "relaxed_in": "r²SCAN", "starting_structure": "a calculated one from the Alexandria database"}, "values": {"sites": {"Ru": {"isomer_shift_mm_per_s": -0.57, "quadrupole_coupling_mm_per_s": 0.14, "Vzz_1e21_V_per_m2": 1.79, "asymmetry": 0.76, "Vzz_axis": "at right angles to c"}}}, "ground_state": {"method": "r²SCAN", "program": "dft", "energy_above_hull_meV_per_atom": 79, "magnetic_order": "none"}, "notes_on_the_results": {"notes": ["By Löwdin's projections, Ru's d orbitals hold 7.67 electrons, and dxy + dx²−y² − (dxz + dyz)/2 − dz² is −0.30, with z along the axis of Vzz. These counts move charge from anions to cations, so they compare only between sites with like neighbours, and to about 0.03 electron. A positive imbalance makes Vzz more positive, but uneven p orbitals, which aren't counted, often outweigh it."]}, "run_times": {"this_property": ["r²SCAN single point with electric field gradients (10 atoms, 2,560 k-points): 16 s on 16 vCPUs (AMD EPYC).", "r²SCAN single point with electric field gradients (10 atoms, 1,274 k-points): 29 s on 4 vCPUs (AMD EPYC).", "r²SCAN single point (10 atoms, 550 k-points): 18 s on 4 vCPUs (AMD EPYC).", "Together these used 7.4 vCPU-minutes."]}}